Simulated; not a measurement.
{"formula": "MgSnN2", "space_group": "Pna2_1", "property": "point defect", "of": {"defect": "Mg on Sn's site"}, "method": {"name": "HSE06 supercell at one k-point, with the atoms held where r²SCAN left them after a search in PBEsol, and corrected for its size", "program": "VASP 6.6.1, with our DFT code for the band gap and the permittivities, and pydefect 0.10.1 for the correction", "known_error": "This sort of defect wasn't checked systematically, but donors' levels deeper than 0.1 eV were 0.3 eV from measured ones on average, and anion vacancies' 0.5 eV; it binds localised holes less deeply than our study in r²SCAN, by up to 2 eV in the widest gaps."}, "notes": ["Charges from +4 to −2 were calculated, in a supercell of 64 atoms whose images lie 10.6 Å apart. There, at one mean-value k-point, away from Γ, VASP relaxed 25 defect structures with PBEsol, and then, with r²SCAN, the best at each charge that the defect held. A relaxation stops, often at its first step in the second functional, once it is predicted to gain under 4 meV more in the first or 8 meV in the second, and that gain is counted. One that runs out of steps may have up to 50 meV left. The size correction (after Kumagai and Oba) uses a static permittivity of 8.8 to 10.4 by axis.", "VASP then ran HSE06 on four of the defect's structures and on the perfect cell, with the atoms held. Those are the states that were stable in r²SCAN or might become so, and the hybrid hasn't tested any other charge. The valence-band top is the perfect cell's highest level, moved by r²SCAN's step from its k-point to the true top, and the gap of 2.3 eV is HSE06's by our DFT code. These values leave out spin–orbit coupling, which hardly changes the ground state's gap.", "This Mg has no valence electron left to give once the defect's charge is −2, so at +2 the further holes are on the host's atoms. Only the nearest neighbours are listed, so longer bonds may be left out.", "The remaining notes are on the crystal's structure and ground state.", "The gap in r²SCAN is typically 20 to 30% too narrow, by our tests."], "caution": "Some of these results are doubtful; see the notes after them.", "structure": {"cell": {"a": 5.913, "b": 6.878, "c": 5.477}, "sites": [["Mg", "4a", 0.0831, 0.1246, 0], ["Sn", "4a", 0.0834, 0.6257, 0.0029], ["N", "4a", 0.0788, 0.6221, 0.382], ["N", "4a", 0.0852, 0.1276, 0.3843]], "relaxed_in": "r²SCAN", "starting_structure": "a calculated one from the Materials Project"}, "values": {"host_band_gap_eV": 2.27, "stable_charges": null, "transition_levels": [{"charges": "+2/+1", "above_valence_band_eV": null, "below_conduction_band_eV": null}, {"charges": "+1/-1", "above_valence_band_eV": null, "below_conduction_band_eV": null}, {"charges": "-1/-2", "above_valence_band_eV": 1.3, "below_conduction_band_eV": 0.97}]}, "ground_state": {"method": "r²SCAN", "program": "our DFT code", "energy_above_hull_meV_per_atom": 0, "magnetic_order": "none"}, "notes_on_the_results": {"notes": ["As the Fermi level rises through the gap, the defect's charge seems to go from +2 to +1, then −1, then −2. (+2/+1) isn't settled, and came out 0.42 eV above the valence-band top and 1.85 eV below the conduction-band bottom. (+1/−1) isn't settled: at a charge of 0, a further hole may well be held like the one before it, but this method can't show by how much. Whatever that state's energy, the charges +1 and −1 cross 0.69 eV above the valence-band top and 1.58 eV below the conduction-band bottom, so the acceptor level is at least that deep. The charge of +1 may not be stable at all, since the state at a charge of 0 may lie lower. (−1/−2) lies 1.30 eV above the valence-band top and 0.97 eV below the conduction-band bottom.", "Counting from the valence-band top, the study from r²SCAN's energies, in the same gap, has (+2/+1) at 0.41 eV; (+1/−1) unsettled at 0.56 eV; (−1/−2) at 1.45 eV. That study's energy at a charge of −1 isn't plain r²SCAN's, whose self-interaction tends to spread a carrier. The trapped hole's energy is taken from its orbital, as calculated in the same structure without that carrier. Not all of that study's levels are settled.", "At a charge of −2, it has 4 N at 2.08 Å, where Sn had 4 N at 2.07 Å. At a charge of −1, with one unpaired electron and 61% of the atoms' spin on one N, it has 4 N at 2.03 to 2.27 Å, where Sn had 4 N at 2.07 Å. At a charge of +1, with one unpaired electron and 59% of the atoms' spin on two N, it has 4 N at 1.97 to 2.21 Å, where Sn had 4 N at 2.07 Å, and lies 0.4 Å off the site, and one N atom has moved 1.4 Å off its site, and two N have formed a bond of 1.31 Å. At a charge of +2, it has 4 N at 1.96 to 2.23 Å, where Sn had 4 N at 2.07 Å, and lies 0.5 Å off the site, and 2 N atoms have moved 1.1 to 1.3 Å off their sites, and two N have formed a bond of 1.24 Å.", "At a charge of +1, HSE06 leaves a force of 1.6 eV/Å, net of any in the perfect cell, on an atom, so that state might gain up to some tenths of an eV by relaxing. With self-interaction taken out, the study in r²SCAN traps a hole 1.45 eV from the valence-band top, at a charge of −1. Methods can differ by half an eV or more on such a carrier, even on one structure."]}, "run_times": {"this_property": ["Our DFT code, r²SCAN single point (16 atoms, 48 k-points): 25 s on 4 vCPUs (AMD EPYC 7R43).", "Our DFT code, HSE06 single point (16 atoms, 54 k-points): 64 s on 16 vCPUs (Intel Xeon).", "Our DFT code, r²SCAN single point with band energies (16 atoms, 108 k-points, bands at 4 k-points): 27 s on 4 vCPUs (Intel Xeon Platinum 8488C).", "Our DFT code, r²SCAN DFPT Γ-point phonons, permittivity and Born charges with their ground state (16 atoms, 72 k-points, 294-point k-mesh for the density and further k-points of its own for the field's response): 64 s on 16 vCPUs (AMD EPYC).", "pydefect, finite-size charge corrections, 34 runs: 2 to 4 s each on 4 vCPUs, summing to 84 s.", "Its runs, timed or not, include those on the perfect crystal, and the semilocal search for the defect's structures."]}}